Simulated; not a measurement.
{"formula": "CuP2Se6", "space_group": "C2/c", "property": "plasma frequency and Fermi velocity", "method": {"name": "r²SCAN+rVV10", "program": "The DFT code and BoltzTraP2 26.3.1", "known_error": "In our tests on 28 metals, its plasma frequencies missed the measured ones by 13% in the median and were mostly too high, most of all in the magnets Fe and FeSn, at 1.7 and 2.6 times the measured."}, "notes": ["BoltzTraP2 interpolated the bands from 3029 irreducible k-points. The sums over the Fermi surface are at 300 K, without spin–orbit coupling. The plasma frequency is Drude's, unscreened. All electrons are taken to have one mean free path λ, which isn't calculated. Correlations that make electrons heavier are left out."], "structure": {"cell": {"a": 12.607, "b": 13.02, "c": 5.882, "beta": 116.31}, "sites": [["Cu", "4e", 0, 0.2102, 0.25], ["P", "8f", 0.2161, 0.416, 0.2938], ["Se", "8f", 0.0941, 0.0885, 0.5944], ["Se", "8f", 0.1294, 0.2775, 0.0926], ["Se", "8f", 0.146, 0.4307, 0.5882]], "relaxed_in": "r²SCAN+rVV10", "starting_structure": "a calculated one from the Alexandria database"}, "values": {"plasma_frequency_eV": 1.15, "rms_fermi_velocity_1e5_m_per_s": 1.8, "resistivity_times_mean_free_path_1e-16_ohm_m2": 73.0, "lowest_plasma_frequency_eV": 0.9, "highest_plasma_frequency_eV": 1.4, "resistivity_times_mean_free_path_along_best_axis_1e-16_ohm_m2": 52.9, "resistivity_times_mean_free_path_along_worst_axis_1e-16_ohm_m2": 112}, "ground_state": {"method": "r²SCAN+rVV10", "program": "dft", "energy_above_hull_meV_per_atom": 62, "magnetic_order": "none"}, "notes_on_the_results": {"notes": ["The plasma frequency is 1.40 eV normal to the bc plane, 1.08 along b and 0.90 along c, with a root mean square of 1.15. On their own k-mesh, these sums have 0.37 states per eV and atom at the Fermi level.", "The resistivity times λ is 52.9 × 10⁻¹⁶ Ω m² normal to the bc plane, 75.4 along b and 112 along c, with a harmonic mean of 73.0."]}, "run_times": {"this_property": ["r²SCAN+rVV10 single point with band energies, 11 runs (18 atoms, 120 k-points): from 32 s (bands at 60 k-points) to 4.2 min (bands at 1,010 k-points) on 16 vCPUs (Intel Xeon), summing to 23 min.", "BoltzTraP2, band interpolation and Boltzmann transport, 5 runs (18 atoms, 6 bands): from 2 s (60 irreducible k-points) to 55 s (3,029 irreducible k-points) on 4 vCPUs (AMD EPYC), summing to 67 s.", "Together these used 6.3 vCPU-hours."]}}